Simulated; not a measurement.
{"formula": "Sr8Pd2In", "space_group": "C2/m", "property": "orbital make-up of the electronic states", "method": {"name": "r²SCAN, with Löwdin's projections of the states", "program": "our DFT code", "known_error": "In our tests on 61 crystals, our DFT code and VASP agreed within 0.05 eV on a centre and 1 point on a share nine times in ten, but another choice of orbitals often changes a share by 10 to 60% of itself, and typically moves a centre by 0.1 eV, or by 0.3 for an early metal's d and 0.7 for a metal's p."}, "notes": ["Our DFT code projects the states on free atoms' orbitals, made orthogonal by Löwdin's method, and our own script averages over energy, so counts and shares are approximate.", "A shell's centre is the mean energy of the middle 80% of its filled states, over all its element's atoms, and its marks are the means around their 10% and 90% points. Its count includes its share of the bonds, so a formally empty shell has one too.", "Energies are from the Fermi level, and states are counted down to −12 eV, or −17 for In 5s and In 5p. A shell may have gaps between its marks, so its centre is a mean and needn't be a level. Weight in a distant band can pull a mark far out, and the centre too.", "Densities of states are of both spins, and are converged to about 5%, except beside narrow peaks and in dips. Those at the Fermi level are averaged over about 0.1 eV, so beside a steep edge they take in its tail.", "The rest of the states lies in shells that aren't named, such as most elements' outer s, or in no orbital, as between the atoms. Most metals' empty p shells aren't projected on, so their neighbours' counts and shares take in part of that weight.", "The empty d shell of Sr is projected on for the shares, and not for the counts.", "The d shell of Sr is wide enough to take in part of the neighbours' states, so its weight at the Fermi level can be too high.", "These states are calculated without spin–orbit coupling, which would split In 5p."], "structure": {"cell": {"a": 9.875, "b": 14.444, "c": 6.141, "beta": 103.46}, "sites": [["Sr", "4g", 0, 0.2434, 0], ["Sr", "4i", 0.3743, 0, 0.2005], ["Sr", "8j", 0.1939, 0.1324, 0.5824], ["Pd", "4h", 0, 0.3133, 0.5], ["In", "2a", 0, 0, 0]], "relaxed_in": "r²SCAN", "starting_structure": "a calculated one from the Alexandria database"}, "values": {"filled_shells": {"Pd 4d": {"electrons_per_atom": 9.7, "centre_eV": -2.75, "lower_mark_eV": -2.9, "upper_mark_eV": -2.6}, "In 5s": {"electrons_per_atom": 1.7, "centre_eV": -4.97, "lower_mark_eV": -5.3, "upper_mark_eV": -2.6}, "In 5p": {"electrons_per_atom": 3.6, "centre_eV": -0.94, "lower_mark_eV": -1.9, "upper_mark_eV": -0.2}}, "states_at_the_fermi_level_per_eV_per_atom": 0.8, "mean_states_per_eV_per_atom_in_ranges_from_the_fermi_level": {"−1.5 to 0 eV": 0.61, "−0.3 to 0 eV": 0.82, "0 to 0.3 eV": 0.68, "0 to 1.5 eV": 1.01}, "shares_at_the_fermi_level_percent": {"Sr 4d": 64, "In 5p": 15, "Pd 4d": 2, "the rest": 19}, "states_at_the_fermi_level_per_eV_per_atom_of_its_element": {"Sr 4d": 0.7, "Pd 4d": 0.082, "In 5s": 0.03, "In 5p": 1.3}}, "ground_state": {"method": "r²SCAN", "program": "our DFT code", "energy_above_hull_meV_per_atom": 91, "magnetic_order": "none"}, "notes_on_the_results": {"notes": ["Within 1.5 eV of the Fermi level the density of states, per eV and atom and averaged over about 0.1 eV, is highest (1.40) at +1.05 eV. Within 1.5 eV of the Fermi level it is lowest (0.42) at −1.10 eV."]}, "run_times": {"this_property": ["Our DFT code, r²SCAN single point with density of states, 2 runs (11 atoms, 150 k-points, 891-point k-mesh for the density of states): 66 to 68 s each on 16 vCPUs (AMD EPYC).", "Of these, the runs added for the analysis of the shells (methods run: r²SCAN) used 18 vCPU-minutes.", "Of these, the runs added for the analysis of the Fermi level (methods run: r²SCAN) used 18 vCPU-minutes.", "A calculation may also rest on runs that weren't added for it."]}}